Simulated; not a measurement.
{"formula": "Na2Gd2Ti3O10", "space_group": "I4/mmm", "property": "Bader charges", "method": {"name": "r²SCAN, with Bader's analysis of the density", "program": "our DFT code", "known_error": "In our tests on over 100 crystals, our DFT code's and VASP's mean charges of an element differed by 0.01 e in the median, and by about 0.3 e at most, in perchlorates, where our DFT code's match a calculation with all the electrons."}, "notes": ["Sites are numbered by element in the order of the structure's list, and are given only where an element's atoms differ by 0.05 e or more.", "A Bader charge is not an oxidation state: in a salt it's usually smaller, and in an alloy it also counts how the atoms share the space.", "Our own script averages the atoms' charges, and gives any maximum of the density on a bond between two like atoms of a non-metal or metalloid to those atoms.", "The remaining notes are on the crystal's structure and ground state.", "The gap in r²SCAN is typically 20 to 30% too narrow, by our tests.", "r²SCAN can choose the wrong magnetic order, or give one to a crystal that really has none."], "structure": {"cell": {"a": 3.796, "c": 28.355}, "sites": [["Na", "4e", 0, 0, 0.2878], ["Gd", "4e", 0, 0, 0.4245], ["Ti", "2a", 0, 0, 0], ["Ti", "4e", 0, 0, 0.146], ["O", "4c", 0, 0.5, 0], ["O", "4e", 0, 0, 0.0675], ["O", "4e", 0, 0, 0.2077], ["O", "8g", 0, 0.5, 0.1306]], "relaxed_in": "r²SCAN", "starting_structure": "a calculated one from the Materials Project"}, "values": {"mean_charges_e": {"Na": 0.89, "Gd": 2.21, "Ti": 2.31, "O": -1.31}, "charges_of_unlike_sites_e": {"O1": -1.33, "O2": -1.35, "O3": -1.26, "O4": -1.32}, "mean_basin_volumes_Å3": {"Na": 9.2, "Gd": 14.5, "Ti": 6.6, "O": 13.7}}, "ground_state": {"method": "r²SCAN", "program": "our DFT code", "energy_above_hull_meV_per_atom": 77, "magnetic_order": "antiferromagnetic"}, "run_times": {"this_property": ["Our DFT code, r²SCAN single point with Bader charges (34 atoms, 100 k-points, spin-polarised): 47 s on 16 vCPUs (AMD EPYC)."]}}